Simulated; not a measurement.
{"formula": "Sr4Al5Si6", "space_group": "Cmc2_1", "property": "relaxed structure and formation energy", "method": {"name": "r²SCAN", "program": "dft", "known_error": "On alloys and other crystals with few anions or none in our tests, it missed measured formation enthalpies by 0.05 eV per atom and volumes by 1.5% on average. Its competing phases and elements may have used any of our builds. Put on one zero, their energies agreed within 0.13 meV per atom in nine of ten, but about one magnetic run in fifty ended in another state."}, "notes": ["A learned potential took the relaxation's first steps, and DFT finished it. No distortion of lower symmetry was looked for, except any that an order of spins or orbitals brings, so the crystal may be unstable against one.", "The hull is built from a list of measured and predicted phases of these elements, in the same method. Most of those were relaxed by a learned potential and then loosely by DFT, which in a few left the potential's cell as it was.", "The states at the Fermi level are averaged over about 0.1 eV.", "A label such as Sr1 counts that element's sites, in the structure's order.", "The formation energy is relative to fcc Sr (ferromagnetic in r²SCAN, unlike the real metal; the moments lower that metal by about 8 meV per Sr atom), fcc Al and diamond Si.", "Our list of phases has no other structure of this formula, so none was compared."], "values": {"formation_energy_eV_per_atom": -0.32, "energy_above_hull_meV_per_atom": 87, "cohesive_energy_eV_per_atom": 3.86, "band_gap_eV": 0.0, "states_at_fermi_level_per_eV_per_atom": 0.28, "unenhanced_sommerfeld_coefficient_mJ_per_K2_per_mol_of_atoms": 0.66, "density_g_per_cm3": 3.14, "volume_Å3_per_atom": 23.06, "magnetic_order": "none", "dimensions_of_bonding": 3, "is_polar": true, "nearest_neighbours_Å": {"Si–Si": 2.42, "Al–Si": 2.46, "Sr–Si": 3.1}, "neighbours": {"Sr1": "7 Si (2 at 3.19, 3 at 3.26 and 2 at 3.33 Å), 3 Al (1 at 3.34 and 2 at 3.43 Å) and 1 Sr at 3.69 Å [1 more Si at 3.98 Å]", "Sr2": "7 Si (6 at 3.12 to 3.20 and 1 at 3.60 Å) and 5 Al (3 at 3.16 and 2 at 3.26 Å) [1 more Si at 3.72 Å]", "Sr3": "6 Si at 3.14 to 3.25 Å and 7 Al at 3.57 to 3.75 Å", "Sr4": "6 Si at 3.10 to 3.23 Å, 1 Al at 3.58 Å and 1 Sr at 3.69 Å", "Al1": "4 Si (1 at 2.46, 1 at 2.49 and 2 at 2.60 Å), 5 Al (1 at 2.88, 2 at 3.09 and 2 at 3.14 Å) and 2 Sr at 3.16 and 3.34 Å", "Al2": "4 Si (1 at 2.53, 1 at 2.58 and 2 at 2.75 Å) and 2 Al at 2.78 and 2.88 Å", "Al3": "4 Si (2 at 2.56, 1 at 2.59 and 1 at 2.62 Å), 2 Al at 3.09 Å and 3 Sr (2 at 3.26 and 1 at 3.57 Å)", "Al4": "4 Si (2 at 2.59, 1 at 2.63 and 1 at 2.70 Å), 2 Al at 3.14 Å and 5 Sr (2 at 3.43, 1 at 3.58 and 2 at 3.68 Å)", "Al5": "4 Si (2 at 2.57, 1 at 2.88 and 1 at 2.92 Å), 1 Al at 2.78 Å and 4 Sr (2 at 3.16 and 2 at 3.63 Å)", "Si1": "4 Al (2 at 2.57 and 2 at 2.75 Å) and 4 Sr at 3.10 to 3.60 Å", "Si2 and Si3": "4 Al at 2.46 to 2.59 Å and 3 Sr at 3.14 to 3.22 Å [more Sr from 3.72 Å]", "Si4": "5 Al at 2.60 to 2.92 Å and 4 Sr (2 at 3.20 and 2 at 3.26 Å)", "Si5": "1 Si at 2.42 Å, 1 Al at 2.59 Å (Si–Si–Al 117°) and 6 Sr (2 at 3.12, 2 at 3.19 and 2 at 3.23 Å)", "Si6": "1 Si at 2.42 Å, 2 Al at 2.70 and 2.88 Å and 6 Sr (2 at 3.13, 2 at 3.25 and 2 at 3.33 Å)"}, "lowest_mixture_of_other_formulas": [{"formula": "SrAl2Si2", "space_group": "P-3m1", "share_of_atoms": 0.5, "formation_energy_eV_per_atom": -0.357, "structure_is_from": "the Materials Project"}, {"formula": "SrAlSi", "space_group": "P-6m2", "share_of_atoms": 0.4, "formation_energy_eV_per_atom": -0.466, "structure_is_from": "the Materials Project"}, {"formula": "SrSi2", "space_group": "P4_132", "share_of_atoms": 0.1, "formation_energy_eV_per_atom": -0.424, "structure_is_from": "the Materials Project"}], "energy_above_that_mixture_meV_per_atom": 87}, "structure": {"cell": {"a": 4.401, "b": 19.433, "c": 16.178}, "sites": [["Sr", "4a", 0, 0.007, 0], ["Sr", "4a", 0, 0.0232, 0.2597], ["Sr", "4a", 0, 0.1741, 0.8107], ["Sr", "4a", 0, 0.1772, 0.4443], ["Al", "4a", 0, 0.1424, 0.1272], ["Al", "4a", 0, 0.2908, 0.1276], ["Al", "4a", 0, 0.3528, 0.7609], ["Al", "4a", 0, 0.3578, 0.4891], ["Al", "4a", 0, 0.4269, 0.1802], ["Si", "4a", 0, 0.1245, 0.6252], ["Si", "4a", 0, 0.2116, 0.9996], ["Si", "4a", 0, 0.2146, 0.2545], ["Si", "4a", 0, 0.4292, 0.6275], ["Si", "4a", 0, 0.4349, 0.8867], ["Si", "4a", 0, 0.4429, 0.3574]], "relaxed_in": "r²SCAN", "before_relaxation": {"source": "a calculated one from the Alexandria database", "space_group": "Cmc2_1", "cell": {"a": 4.374, "b": 19.551, "c": 16.262}, "sites": [["Sr", "4a", 0, 0.0071, 0], ["Sr", "4a", 0, 0.0243, 0.26], ["Sr", "4a", 0, 0.1727, 0.8104], ["Sr", "4a", 0, 0.1778, 0.4441], ["Al", "4a", 0, 0.1439, 0.1271], ["Al", "4a", 0, 0.2921, 0.1264], ["Al", "4a", 0, 0.3521, 0.7631], ["Al", "4a", 0, 0.3587, 0.4867], ["Al", "4a", 0, 0.4285, 0.1799], ["Si", "4a", 0, 0.1241, 0.6241], ["Si", "4a", 0, 0.2118, 0.9984], ["Si", "4a", 0, 0.2164, 0.2547], ["Si", "4a", 0, 0.4297, 0.6277], ["Si", "4a", 0, 0.4343, 0.8881], ["Si", "4a", 0, 0.4436, 0.3569]]}}, "notes_on_the_results": {"notes": ["No moments survive from a start with parallel spins."]}, "run_times": {"relaxation_and_ground_state": ["The learned potential PET-MAD, first guess at the structure, which DFT may not use (30 atoms): 14 s on 4 vCPUs (Intel Xeon).", "r²SCAN single point, 4 runs (30 atoms): from 13 s (81 k-points, light settings) to 28 s (160 k-points) on 16 vCPUs (AMD EPYC), summing to 86 s.", "r²SCAN relaxation (30 atoms, 80 k-points, 7 steps): 46 s on 16 vCPUs (AMD EPYC).", "r²SCAN single point with band energies (30 atoms, 80 k-points, bands at 90 k-points): 51 s on 16 vCPUs (AMD EPYC).", "Together these used 50 vCPU-minutes."]}}